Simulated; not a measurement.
{"formula": "CaZn2Ga3", "space_group": "Immm", "property": "relaxed structure and formation energy", "method": {"name": "r²SCAN", "program": "dft", "known_error": "On alloys and other crystals with few anions or none in our tests, it missed measured formation enthalpies by 0.05 eV per atom and volumes by 1.5% on average. Its competing phases and elements may have used any of our builds. Put on one zero, their energies agreed within 0.13 meV per atom in nine of ten, but about one magnetic run in fifty ended in another state."}, "notes": ["A learned potential took the relaxation's first steps, and DFT finished it. No distortion of lower symmetry was looked for, except any that an order of spins or orbitals brings, so the crystal may be unstable against one.", "The hull is built from a list of measured and predicted phases of these elements, in the same method. Most of those were relaxed by a learned potential and then loosely by DFT, which in a few left the potential's cell as it was.", "The states at the Fermi level are averaged over about 0.1 eV.", "A label such as Zn1 counts that element's sites, in the structure's order.", "The formation energy is relative to fcc Ca, hcp Zn and α-Ga.", "Our list of phases has no other structure of this formula, so none was compared."], "values": {"formation_energy_eV_per_atom": -0.244, "energy_above_hull_meV_per_atom": 128, "cohesive_energy_eV_per_atom": 2.5, "band_gap_eV": 0.0, "states_at_fermi_level_per_eV_per_atom": 0.34, "unenhanced_sommerfeld_coefficient_mJ_per_K2_per_mol_of_atoms": 0.8, "density_g_per_cm3": 5.64, "volume_Å3_per_atom": 18.66, "magnetic_order": "none", "dimensions_of_bonding": 3, "is_polar": false, "nearest_neighbours_Å": {"Ga–Ga": 2.43, "Zn–Zn": 2.45, "Zn–Ga": 2.54, "Ca–Ga": 3.08}, "neighbours": {"Ca": "8 Ga (2 at 3.08, 2 at 3.12 and 4 at 3.19 Å), 6 Zn (4 at 3.10 and 2 at 3.25 Å) and 1 Ca at 3.66 Å", "Zn1": "1 Zn at 2.45 Å, 4 Ga at 2.54 Å and 4 Ca at 3.10 Å", "Zn2": "8 Ga (4 at 2.65, 2 at 2.89 and 2 at 2.97 Å) and 2 Ca at 3.25 Å", "Ga1": "5 Ga (1 at 2.43 and 4 at 3.19 Å), 4 Zn (2 at 2.54 and 2 at 2.89 Å) and 2 Ca at 3.12 Å", "Ga2": "4 Zn (1 at 2.54, 2 at 2.65 and 1 at 2.97 Å), 5 Ga (1 at 2.94, 2 at 3.19 and 2 at 3.22 Å) and 3 Ca (1 at 3.08 and 2 at 3.19 Å)"}, "lowest_mixture_of_other_formulas": [{"formula": "CaZnGa3", "space_group": "I-4m2", "share_of_atoms": 0.762, "formation_energy_eV_per_atom": -0.438, "structure_is_from": "Alexandria"}, {"formula": "Ca4Zn51", "space_group": "R-3", "share_of_atoms": 0.195, "formation_energy_eV_per_atom": -0.196, "structure_is_from": "the Materials Project"}, {"formula": "Ga", "share_of_atoms": 0.043}], "energy_above_that_mixture_meV_per_atom": 128}, "structure": {"cell": {"a": 4.371, "b": 7.476, "c": 13.703}, "sites": [["Ca", "4i", 0, 0, 0.3663], ["Zn", "4g", 0, 0.3361, 0], ["Zn", "4j", 0.5, 0, 0.1911], ["Ga", "4h", 0, 0.3372, 0.5], ["Ga", "8l", 0, 0.1967, 0.1687]], "relaxed_in": "r²SCAN", "before_relaxation": {"source": "a calculated one from the Alexandria database", "space_group": "Immm", "cell": {"a": 4.468, "b": 7.497, "c": 13.894}, "sites": [["Ca", "4i", 0, 0, 0.3672], ["Zn", "4g", 0, 0.3343, 0], ["Zn", "4j", 0.5, 0, 0.1936], ["Ga", "4h", 0, 0.3357, 0.5], ["Ga", "8l", 0, 0.198, 0.1708]]}}, "notes_on_the_results": {"notes": ["No lower state came from starting with parallel spins."]}, "run_times": {"relaxation_and_ground_state": ["The learned potential PET-MAD, first guess at the structure, which DFT may not use (12 atoms): 9 s on 4 vCPUs (Intel Xeon).", "r²SCAN single point, 4 runs (12 atoms): from 14 s (135 k-points, light settings) to 25 s (135 k-points, spin-polarised, light settings) on 4 vCPUs (Intel Xeon), summing to 83 s.", "r²SCAN single point (12 atoms, 432 k-points): 9 s on 16 vCPUs (Intel Xeon).", "r²SCAN relaxation, 2 runs (12 atoms, 5 steps): 14 s (192 k-points) and 36 s (432 k-points) on 16 vCPUs (Intel Xeon).", "r²SCAN single point with band energies (12 atoms, 243 k-points, bands at 175 k-points): 7 s on 16 vCPUs (AMD EPYC).", "Together these used 24 vCPU-minutes."]}}